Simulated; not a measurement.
{"formula": "Au3P11", "space_group": "Cm", "property": "phonon spectrum", "method": {"name": "harmonic phonons by finite displacements in r²SCAN", "program": "The DFT code for the forces and phonopy 4.13 for the interpolation, with our own scripts for the force constants and sums", "known_error": "In our tests of r²SCAN on insulators without moments, the highest optical frequency at Γ, without any longitudinal shift, was typically 1.3% from the measured one (91 crystals) and the entropy at 298 K 1.2% (62), with nine in ten within about 6 and 4%, but one soft polar mode was 30% too low."}, "notes": ["The force constants are from frozen waves at 6 distinct wavevectors, on a superlattice that is at least 13 Å across.", "The LO–TO splitting is from Born charges and ε∞ found by perturbation theory with r²SCAN.", "The sums over the modes are given whether or not the crystal survives to each temperature, and leave out anharmonicity and thermal expansion.", "An instability between the calculated wavevectors could be missed, as could a weak one to a uniform strain.", "The Debye temperature is that of a Debye spectrum with the same mean frequency, and can lie far from the usual one, which rests on the sound waves.", "The dispersion's lines are in the reciprocal axes of the conventional cell, and run from Γ up to the wave that doubles the primitive cell. A point with * is interpolated, which is least sure for the lowest branches, and can make a real mode imaginary. At ζ = 0 the longitudinal modes have their shift for that direction.", "Wavevectors q are in the reciprocal axes of the conventional cell.", "The values leave out spin–orbit coupling."], "caution": "The crystal's structure or ground state is in some doubt; see the notes after the results.", "structure": {"cell": {"a": 12.907, "b": 7.536, "c": 6.506, "beta": 118.89}, "sites": [["Au", "2a", 0, 0, 0], ["Au", "2a", 0.3034, 0, 0.8752], ["Au", "2a", 0.6005, 0, 0.7998], ["P", "2a", 0.0996, 0, 0.7559], ["P", "2a", 0.5121, 0, 0.0583], ["P", "2a", 0.7823, 0, 0.7498], ["P", "4b", 0.0161, 0.2347, 0.5353], ["P", "4b", 0.0747, 0.2513, 0.2644], ["P", "4b", 0.2642, 0.2688, 0.5254], ["P", "4b", 0.3336, 0.3492, 0.292]], "relaxed_in": "r²SCAN", "starting_structure": "a calculated one from the Open Quantum Materials Database"}, "values": {"has_imaginary_modes": false, "highest_frequency_cm-1": 481, "optical_frequencies_at_gamma_cm-1": [26, 41, 53, 65, 66, 72, 88, 98, 107, 127, 137, 158, 177, 202, 209, 226, 248, 251, 254, 278, 292, 318, 337, 345, 374, 387, 390, 398, 401, 415, 426, 429, 438, 440, 442, 449, 456, 465, 478], "frequencies_at_zone_boundary_cm-1": {"q = (1, 0, 0)": [16, 36, 40, 44, 49, 56, 68, 72, 78, 110, 118, 120, 122, 140, 155, 174, 207, 218, 229, 237, 262, 266, 281, 294, 317, 334, 345, 351, 370, 389, 404, 409, 416, 428, 430, 432, 441, 442, 444, 457, 467, 481], "q = (1, 0, 1/2)": [17, 36, 38, 52, 53, 56, 63, 70, 83, 85, 114, 129, 130, 147, 162, 164, 202, 213, 225, 241, 248, 256, 269, 292, 309, 336, 342, 367, 382, 404, 404, 416, 423, 426, 430, 433, 444, 444, 447, 459, 465, 469], "q = (1/2, 1/2, 0)": [20, 34, 46, 52, 55, 61, 64, 69, 81, 100, 113, 122, 141, 154, 162, 174, 194, 211, 235, 249, 253, 267, 279, 288, 314, 335, 343, 348, 373, 387, 396, 403, 416, 428, 430, 436, 442, 443, 450, 460, 468, 472], "q = (1/2, 1/2, 1/2)": [23, 34, 46, 51, 57, 60, 65, 70, 77, 98, 110, 131, 141, 156, 165, 181, 187, 228, 238, 244, 255, 262, 277, 293, 308, 329, 338, 351, 374, 389, 394, 404, 416, 428, 434, 438, 440, 445, 452, 462, 463, 472], "q = (0, 0, 1/2)": [23, 36, 41, 52, 56, 62, 65, 72, 83, 100, 101, 111, 119, 138, 172, 199, 207, 215, 229, 250, 255, 256, 265, 306, 315, 336, 346, 349, 377, 379, 403, 409, 413, 428, 434, 438, 439, 442, 448, 458, 464, 480]}, "dispersion_cm-1": {"(ζ, 0, 0)": {"ζ = 0": [0, 0, 0, 26, 41, 53, 65, 66, 73, 88, 98, 107, 127, 137, 158, 177, 202, 209, 226, 248, 251, 254, 278, 293, 318, 337, 345, 374, 387, 390, 398, 401, 415, 426, 429, 438, 440, 442, 450, 456, 465, 478], "ζ = 1/2*": [19, 30, 34, 43, 50, 58, 67, 67, 82, 98, 109, 113, 134, 145, 160, 162, 186, 218, 225, 239, 260, 260, 279, 293, 319, 337, 346, 361, 380, 389, 403, 407, 412, 425, 430, 437, 441, 443, 447, 461, 469, 471], "ζ = 1": [16, 36, 40, 44, 49, 56, 68, 72, 78, 110, 118, 120, 122, 140, 155, 174, 207, 218, 229, 237, 262, 266, 281, 294, 317, 334, 345, 351, 370, 389, 404, 409, 416, 428, 430, 432, 441, 442, 444, 457, 467, 481]}, "(0, ζ, 0)": {"ζ = 0": [0, 0, 0, 26, 41, 53, 65, 66, 72, 88, 98, 107, 127, 138, 158, 177, 201, 209, 226, 249, 252, 253, 278, 292, 318, 337, 345, 374, 387, 390, 398, 401, 415, 427, 429, 438, 440, 442, 449, 457, 465, 478], "ζ = 1/2*": [19, 33, 46, 47, 57, 60, 64, 68, 74, 105, 111, 119, 134, 141, 161, 188, 209, 210, 235, 249, 257, 261, 278, 288, 314, 334, 339, 353, 370, 391, 395, 401, 416, 428, 432, 435, 441, 442, 450, 458, 464, 479], "ζ = 1": [16, 36, 40, 44, 49, 56, 68, 72, 78, 110, 118, 120, 122, 140, 155, 174, 207, 218, 229, 237, 262, 266, 281, 294, 317, 334, 345, 351, 370, 389, 404, 409, 416, 428, 430, 432, 441, 442, 444, 457, 467, 481]}, "(0, 0, ζ)": {"ζ = 0": [0, 0, 0, 26, 41, 53, 65, 66, 73, 88, 98, 107, 127, 137, 158, 177, 202, 209, 226, 248, 251, 254, 278, 292, 318, 337, 345, 374, 387, 390, 398, 401, 416, 426, 429, 439, 440, 442, 450, 456, 465, 478], "ζ = 1/4*": [23, 32, 32, 40, 54, 63, 65, 66, 75, 95, 100, 107, 129, 130, 165, 187, 208, 208, 228, 250, 252, 254, 270, 298, 322, 334, 345, 364, 381, 385, 402, 404, 414, 427, 431, 438, 439, 442, 449, 457, 465, 479], "ζ = 1/2": [23, 36, 41, 52, 56, 62, 65, 72, 83, 100, 101, 111, 119, 138, 172, 199, 207, 215, 229, 250, 255, 256, 265, 306, 315, 336, 346, 349, 377, 379, 403, 409, 413, 428, 434, 438, 439, 442, 448, 458, 464, 480]}}, "density_of_states": {"bin_width_cm-1": 25, "percent_of_modes": [2, 6, 11, 3, 6, 5, 3, 3, 3, 5, 6, 3, 3, 5, 3, 5, 6, 14, 7, 1]}, "mean_frequency_cm-1": 256, "mean_frequency_by_element_cm-1": {"Au": 62, "P": 309}, "debye_temperature_of_the_mean_frequency_K": 491, "widest_gap_cm-1": 7, "branch_groups": [{"branches": 23, "range_cm-1": [0, 281], "kinetic_energy_percent": {"P": 61, "Au": 39}}, {"branches": 19, "range_cm-1": [288, 481], "kinetic_energy_percent": {"P": 99}}], "zero_point_energy_meV_per_atom": 47.6, "vibrational_free_energy_meV_per_atom": {"50 K": 47, "100 K": 43, "200 K": 27, "298 K": 1, "600 K": -115, "1000 K": -328}, "vibrational_entropy_J_per_K_mol_atoms": {"50 K": 4.6, "100 K": 10.4, "200 K": 20.6, "298 K": 28.5, "600 K": 44.5, "1000 K": 56.9}, "isochoric_heat_capacity_J_per_K_mol_atoms": {"50 K": 6.0, "100 K": 11.1, "200 K": 18.2, "298 K": 21.3, "600 K": 23.9, "1000 K": 24.6}, "isochoric_specific_heat_at_298_K_J_per_g_K": 0.321, "mean_on_site_force_constant_N_per_m": {"Au": 67, "P": 202}, "rms_displacement_along_one_axis_at_298_K_Å": {"Au": 0.147, "P": 0.087}, "rms_displacement_along_one_axis_at_0_K_Å": {"Au": 0.043, "P": 0.048}, "rms_displacement_by_axis_at_298_K_Å": {"Au": {"a": 0.136, "b": 0.117, "c": 0.177}, "P": {"a": 0.08, "b": 0.09, "c": 0.089}}}, "ground_state": {"method": "r²SCAN", "program": "dft", "energy_above_hull_meV_per_atom": 20, "magnetic_order": "none"}, "notes_on_the_results": {"notes": ["The optical frequencies at Γ are without the shift of the longitudinal modes, which takes none above the highest.", "The zone's boundary is listed only where a wave doubles the cell. The softest mode there has 98% of its kinetic energy on Au. Au moves furthest.", "The remaining notes are on the crystal's structure and ground state.", "The crystal's relaxation moved far from the starting structure.", "At its size, the gap in r²SCAN is typically 20 to 40% too narrow, by our tests, and can be under half the real one."]}, "run_times": {"this_property": ["r²SCAN single point, 205 runs: from 12 s (14 atoms, 240 k-points) to 54 s (28 atoms, 120 k-points) on 16 vCPUs, summing to 2.0 h.", "r²SCAN DFPT permittivity and Born charges with their ground state (14 atoms, 80 k-points, 252-point k-mesh for the density and further k-points of its own for the field's response): 95 s on 16 vCPUs (AMD EPYC).", "phonopy, phonon spectrum and thermal properties from given force constants (14 atoms): 9 s on 4 vCPUs (Intel Xeon).", "phonopy, phonon density of states from given force constants (14 atoms): 4 s on 4 vCPUs (Intel Xeon).", "phonopy, phonon dispersion from given force constants (14 atoms): 2 s on 4 vCPUs (Intel Xeon).", "Together these used 33 vCPU-hours."]}}